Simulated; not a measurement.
{"formula": "BaY(BO3)2", "space_group": "R-3", "property": "electric field gradients and quadrupole couplings", "method": {"name": "r²SCAN", "program": "dft", "known_error": "In our tests on 74 crystals, none a known magnet or with a U, 83 quadrupole couplings lay typically 10% from the measured ones, but small ones can be far off, and in four salts with nearly degenerate d orbitals Fe's Mössbauer splittings were mostly 1.6 to 3 times too large."}, "notes": ["The gradients are for atoms at rest. Vzz is the tensor's principal value of largest size. A coupling is the size of eQVzz/h, for the isotope's tabulated quadrupole moment Q (Stone, IAEA, INDC(NDS)-0833, 2021).", "The gradients are those of the magnetic state, whose order, uneven filling of the orbitals or slight distortion can give a site a gradient or an asymmetry that the structure's symmetry forbids. Where it makes a site's atoms differ, the largest is given. An NQR line leaves out the hyperfine field of that order, which would split it.", "The remaining notes are on the crystal's structure and ground state.", "r²SCAN can give a metal moments that are too large, or that the real one lacks, and can choose the wrong order."], "caution": "Some of these results are doubtful; see the notes after them.", "structure": {"cell": {"a": 5.284, "c": 17.82}, "sites": [["Ba", "3a", 0, 0, 0], ["Y", "3b", 0, 0, 0.5], ["B", "6c", 0, 0, 0.2426], ["O", "18f", 0.0472, 0.4506, 0.9102]], "relaxed_in": "r²SCAN", "starting_structure": "a calculated one from the Alexandria database"}, "values": {"sites": {"Ba": {"Vzz_1e21_V_per_m2": 2.58, "asymmetry": 0.0, "isotope": "137Ba", "quadrupole_coupling_size_MHz": 14.7, "highest_NQR_line_MHz": 7.35}, "Y": {"Vzz_1e21_V_per_m2": -2.85, "asymmetry": 0.0}, "B": {"Vzz_1e21_V_per_m2": 2.69, "asymmetry": 0.0, "Vzz_axis": "along c", "isotope": "11B", "quadrupole_coupling_size_MHz": 2.64, "highest_NQR_line_MHz": 1.32}, "O": {"Vzz_1e21_V_per_m2": 2.54, "asymmetry": 0.97, "isotope": "17O", "quadrupole_coupling_size_MHz": 1.57, "highest_NQR_line_MHz": 0.418}}}, "ground_state": {"method": "r²SCAN", "program": "dft", "energy_above_hull_meV_per_atom": 107, "magnetic_order": "ferromagnetic", "kind_of_order_is_decided_in_this_method": false}, "notes_on_the_results": {"notes": ["By Löwdin's projections, B's p orbital along the axis of Vzz holds 0.54 electrons, and the two across it 0.64 each on average. These counts move charge from anions to cations, so they compare only between sites with like neighbours, and to about 0.03 electron. In our tests an imbalance of under 0.2 electron followed the gradient poorly.", "At Ba, Y and O, a coarser mesh of k-points may change the gradient by up to a quarter, or by 0.04 × 10²¹ V/m² where it is small.", "Where the asymmetry is near 1, Vzz's sign and axis say little.", "The remaining notes are on the crystal's structure and ground state.", "The magnetic order is undecided, since a rougher run with opposed spins, which are slight within the atomic spheres, ended near or below parallel spins and wasn't followed up.", "The crystal's carriers and moments are those of holes in its anions' p bands. A functional without exact exchange spreads such holes too far, and so can a hybrid on the same symmetric structure. A real crystal would probably trap them, on single anions or in bonds between two, and not be a magnetic metal."]}, "run_times": {"this_property": ["r²SCAN single point with electric field gradients, 2 runs (10 atoms, spin-polarised): 43 s (1,568 k-points) and 63 s (3,125 k-points) on 16 vCPUs (AMD EPYC).", "r²SCAN single point (10 atoms, 675 k-points, spin-polarised): 23 s on 16 vCPUs (AMD EPYC).", "Together these used 34 vCPU-minutes."]}}